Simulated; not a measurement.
{"formula": "Pa6CCl15", "space_group": "I4mm", "property": "a calculation that gave no result", "of": {"calculation": "a fit to the energies of spin orders", "settings": {"transition": "Curie"}}, "method": {"name": "a fit to the energies of spin orders, for the crystal as relaxed in r²SCAN+rVV10", "program": "The DFT code for the ground state"}, "notes": ["The remaining notes are on the crystal's structure and ground state.", "Few compounds of Pa have been made, so a missing competing phase is likelier than usual.", "A partly filled 5f shell has several states in r²SCAN, and a calculation can end in one that is up to 0.1 eV per atom above the lowest, with another gap and another ranking of the magnetic orders. An order of the 5f electrons can distort a crystal far more here than it really does: in our tests it strained a cubic one by 3.5%.", "r²SCAN puts the filled 5f levels of protactinium too high and the empty ones too low, so the real gap may be much wider than r²SCAN's, as it was by 1.5 to 2 eV in our tests of three dioxides.", "With spin–orbit coupling a gap in r²SCAN+rVV10 is usually too narrow, so it needn't be nearer the real one than the gap without.", "r²SCAN+rVV10 can choose the wrong magnetic order, or give one to a crystal that really has none."], "caution": "Some of these results are doubtful; see the notes after them.", "structure": {"cell": {"a": 10.555, "c": 10.601}, "sites": [["Pa", "2a", 0, 0, 0], ["Pa", "2a", 0, 0, 0.4736], ["Pa", "8d", 0.2352, 0, 0.224], ["C", "2a", 0, 0, 0.2382], ["Cl", "2a", 0, 0, 0.7325], ["Cl", "4b", 0, 0.5, 0.2237], ["Cl", "8c", 0.2438, 0.2438, 0.7266], ["Cl", "8d", 0.2547, 0, 0.4808], ["Cl", "8d", 0.2559, 0, 0.9703]], "relaxed_in": "r²SCAN+rVV10", "starting_structure": "a calculated one from the Alexandria database"}, "ground_state": {"method": "r²SCAN+rVV10", "program": "dft", "energy_above_hull_meV_per_atom": 77, "magnetic_order": "ferrimagnetic"}, "notes_on_the_results": {"notes": ["Those differ slightly, which adds to the error of any difference between the runs, and can by itself fail a check.", "The calculation in r²SCAN+rVV10 gave no ordering temperature. The couplings were to be fitted to the energies of collinear orders. 15 runs were made, in cells of up to 44 atoms, of which 9 are left out, for moments that changed their sizes or directions. The k-meshes have 18 to 32 points. That leaves too few to fix the couplings, so there are no values. Spins that turn over or change size with their order don't follow a Heisenberg model.", "The remaining notes are on the crystal's structure and ground state.", "The crystal's relaxation began in space group Im-3m with 22 atoms in the primitive cell, and didn't keep that symmetry.", "The ground state's moments on protactinium are the spins alone, without the orbital moments that spin–orbit coupling brings. The real moments on protactinium, and their order, may be quite different, or they may vanish."]}, "run_times": {"this_calculation": ["r²SCAN+rVV10 single point, 4 runs (spin-polarised): from 27 s (22 atoms, 32 k-points) to 88 s (44 atoms, 18 k-points) on 16 vCPUs (Intel Xeon), summing to 3.4 min.", "r²SCAN+rVV10 single point, 11 runs (spin-polarised): from 1.7 min (22 atoms, 32 k-points) to 88 min (44 atoms, 18 k-points) on 16 vCPUs (Intel Xeon), summing to 2.4 h.", "Together these used 40 vCPU-hours."]}}